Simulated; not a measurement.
{"formula": "Ba3V0.5Nb1.5O8", "space_group": "R-3m", "property": "random alloy", "of": {"alloy": "Ba3(V1-xNbx)2O8", "x": 0.75}, "method": {"name": "r²SCAN on a special quasirandom cell of 130 atoms, at 0 K and without the entropy of mixing; the gap is HSE06's without spin–orbit coupling, self-consistent on one k-point, plus what a dense mesh adds in the end members, and with degenerate band edges averaged", "program": "The DFT code, and icet 4.0 for the arrangement"}, "notes": ["In our tests two codes' mixing energies differed by up to 1.3 meV per atom, which here would be 0.05 eV in the interaction parameter.", "The distances are means over each shared site's 4 nearest atoms.", "The formation energy is relative to bcc Ba, bcc Nb, bcc V and O₂ molecules.", "Our list of phases has no other structure of this formula, so none was compared.", "Coordinates of k are in the reciprocal axes of the conventional cell."], "values": {"band_gap_eV": 5.63, "band_gap_with_spin_orbit_eV": 5.63, "gap_type": null, "bowing_at_this_x_eV": null, "end_members_gaps_in_this_structure_eV": {"Ba3V2O8": 5.38, "Ba3Nb2O8": 6.14}, "mixing_energy_meV_per_atom": 1.6, "interaction_parameter_eV_per_shared_site": 0.055, "formation_energy_eV_per_atom": -3.156, "density_g_per_cm3": 5.29, "volume_Å3_per_atom": 17.02, "volume_above_vegards_law_percent": -0.1, "mean_nearest_neighbour_distances_Å": {"V–O": 1.72, "Nb–O": 1.85}}, "structure": {"cell": {"a": 6.001, "c": 21.287}, "sites": [["Ba", "3a", 0, 0, 0], ["Ba", "6c", 0, 0, 0.2011], [{"V": 0.25, "Nb": 0.75}, "6c", 0, 0, 0.406], ["O", "6c", 0, 0, 0.3221], ["O", "18h", 0.1644, 0.8356, 0.5655]], "relaxed_in": "r²SCAN", "starting_structure": "one between the relaxed Ba3V2O8 and Ba3Nb2O8, both begun in the structure of Ba3V2O8, which is a measured one from the Crystallography Open Database"}, "ground_state": {"method": "r²SCAN", "program": "dft", "energy_above_hull_meV_per_atom": 20}, "notes_on_the_results": {"notes": ["The valence top has only 47% of its weight at zone-boundary point k = (0, 0.5, 1) and the conduction bottom has only 32% of its weight at zone-boundary point k = (0.5, 0, 0.5), unlike an end member's, so the gap counts as neither direct nor indirect. It may be narrower in a larger cell.", "The bowing has no value, since a band edge is unlike the end members'. Taken as they stand, the gaps would give 3.09 eV.", "That figure is of the gap from zone-boundary point k = (0, 0.5, 1) to zone-boundary point k = (0.5, 0, 0.5), which is 5.49 eV in Ba3V2O8 and 6.46 in Ba3Nb2O8.", "By a learned potential, Ba3Nb2O8 would distort in this structure and gain 2 meV per atom. Its energy and volume leave that out, while the alloy's cell was free to distort, so the mixing energy may be too low, and the departure from Vegard's law may be the distortion's.", "Among measured and predicted phases the hull is of Ba5Nb4O15 (P-3m1), Ba4Nb2O9 (P6_3/m) and Ba3V2O8 (R-3m), and lies 18 meV per atom below the end members in this structure, from which the mixing energy is taken.", "The structure is the supercell's average, in Ba3V2O8's symmetry, and the atoms lie up to 0.42 Å from its sites. A learned potential took the relaxation's first steps, and DFT finished it."], "on_the_method": {"known_error": "In our tests on 35 oxides of early transition metals to which it gave over 4 eV, HSE06's gap was always wider than the measured one, mostly an edge of absorption, by 1.0 eV on average."}}, "run_times": {"this_property": ["r²SCAN single point, 7 runs (13 atoms): from 4 s (196 k-points) to 12 s (80 k-points) on 4 vCPUs, summing to 69 s.", "r²SCAN relaxation, 3 runs (13 atoms): from 11 s to 17 s (both of those: 50 k-points, 6 steps) on 4 vCPUs, summing to 40 s.", "r²SCAN relaxation (130 atoms, 2×2×2 k-mesh, 7 steps): 2.6 min on 16 vCPUs (AMD EPYC).", "r²SCAN single point with band energies, 7 runs (13 atoms): from 5 s (10 k-points, bands at 5 k-points) to 27 s (4×4×4 k-mesh, bands at 49 k-points) on 4 vCPUs, summing to 95 s.", "r²SCAN single point with band energies (130 atoms, 1 k-point, bands at 11 k-points): 86 s on 16 vCPUs (AMD EPYC).", "The learned potential PET-MAD, first guess at the structure, which DFT may not use (13 atoms): 16 s on 4 vCPUs (AMD EPYC).", "The learned potential PET-MAD, relaxations of the shaken end members, with the choice of their supercell (130 atoms): 2.7 min on 4 vCPUs (Intel Xeon).", "HSE06 single point with band energies, 4 runs (13 atoms, bands at 5 k-points): from 15 s (25 k-points) to 32 s (10 k-points) on 16 vCPUs (AMD EPYC), summing to 99 s.", "icet and the learned potential PET-MAD, search for a special quasirandom structure, and its relaxation to start DFT from (130 atoms): 2.5 min on 4 vCPUs (Intel Xeon).", "r²SCAN+SOC single point with band energies, 2 runs (13 atoms, 10 k-points, bands at 5 k-points): 14 to 15 s each on 4 vCPUs (AMD EPYC).", "HSE06 single point with unfolded bands (130 atoms, 1 k-point, bands at 5 k-points): 48 min on 32 vCPUs (AMD EPYC).", "Together these used 28 vCPU-hours.", "Its runs, timed or not, include those on its pure end members."]}}